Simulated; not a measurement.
{"formula": "Sr3ZnNb2O9", "space_group": "P-3m1", "property": "lattice thermal conductivity", "of": {"temperature_K": 300}, "method": {"name": "harmonic phonons by finite displacements in r²SCAN", "program": "Our DFT code for the forces and phonopy 4.13 for the interpolation, with our own scripts for the force constants and sums", "known_error": "In our tests of r²SCAN, 11 of 136 crystals with a measured structure had an imaginary mode, and in 7 crystals whose lowest mode was at 20i to 73i cm⁻¹, VASP's lay within 9 cm⁻¹ of it."}, "notes": ["The remaining notes are on the crystal's structure and ground state.", "In a wide-gap oxide of Ti, V, Nb, Ta, Mo or W, the gap in r²SCAN is typically 0 to 15% below the measured edge of absorption, by our tests."], "caution": "Some of these results are doubtful; see the notes after them.", "values": {"conductivity_W_per_m_K": null}, "structure": {"cell": {"a": 5.671, "c": 6.971}, "sites": [["Sr", "1a", 0, 0, 0], ["Sr", "2d", "1/3", "2/3", 0.3349], ["Zn", "1b", 0, 0, 0.5], ["Nb", "2d", "1/3", "2/3", 0.8208], ["O", "3e", 0.5, 0, 0], ["O", "6i", 0.1697, 0.8303, 0.6733]], "relaxed_in": "r²SCAN", "starting_structure": "a calculated one from the Materials Project"}, "ground_state": {"method": "r²SCAN", "program": "our DFT code", "energy_above_hull_meV_per_atom": 0, "magnetic_order": "none"}, "notes_on_the_results": {"notes": ["No conductivity was calculated, since the Boltzmann equation needs every phonon to be real.", "There are imaginary modes at 4 of the 4 wavevectors that were calculated. The lowest calculated mode is 143i cm⁻¹ at A. It has 100% of its kinetic energy on O. O moves furthest. So the crystal would distort at 0 K, unless zero-point motion prevents it. Heat can make such a structure stable, which harmonic phonons can't show."]}, "run_times": {"this_property": ["Our DFT code, r²SCAN single point (15 atoms, 144 k-points): 18 s on 4 vCPUs (AMD EPYC).", "Our DFT code, r²SCAN single point, 52 runs: from 10 s (15 atoms, 144 k-points) to 33 s (30 atoms, 72 k-points) on 16 vCPUs (AMD EPYC), summing to 19 min.", "Our DFT code, r²SCAN DFPT permittivity and Born charges with their ground state (15 atoms, 4×4×4 k-mesh, further k-points of its own for the field's response): 11 s on 16 vCPUs (AMD EPYC).", "phonopy, phonon spectrum and thermal properties from given force constants (15 atoms): 5 s on 4 vCPUs (AMD EPYC).", "phonopy, phonon density of states from given force constants (15 atoms): 3 s on 4 vCPUs (AMD EPYC).", "Together these used 5.2 vCPU-hours."]}}